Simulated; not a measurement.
{"material": "amorphous SiO₂/largely crystalline HfO₂ with an oxide layer of Y", "family": "dipole layers between amorphous silica and largely crystalline hafnia", "design": {"dopant": "Y", "codopant": null, "share": 50}, "added_cations_1e14_per_cm2": {"Y": 7.26}, "method": "Learned potentials made this structure. NEP89 quenched the two films, and PET-MAD relaxed them, and then, with every mass set to 25 u, melted the middle of the stack at 5000 K, held it at 3200 K for 4.5 ps, cooled it to 1400 K in 9 ps and then to 100 K, and relaxed it. r²SCAN at 500 eV (PAW, Γ point, dipole correction) then relaxed it for up to 12 steps, towards 0.12 eV/Å. Atoms tagged 0 stayed where the potentials put them, and those tagged 2 moved as one body. The undoped stacks' and crystalline oxides' values were calculated beforehand in the DFT code, with the same PAW files. A threshold shift is the vacuum step of a blank, which is the same stack with a layer of HfO₂, less this stack's.", "check_against_measurements": "This method missed its check: for six elements, differences between mean shifts were 0.32 V off, where 0.25 was allowed and predicting no change gives 0.44. That supports a large change's direction, and not its size. The other quantities are unchecked. Measured with Y alone, in other stacks: −0.14 V for 0.1 nm of its oxide, and −0.22 V for 0.7 nm (Zheng et al., IEEE Transactions on Electron Devices, 2022).", "limits": "There is no silicon channel, gate metal or fixed charge, and the layer was put at the interface by hand. The potentials have no explicit long-range electrostatics. PET-MAD's energies favour large dipoles more than r²SCAN's do, so it probably exaggerates differences between layers. The slab's free faces can set its gap. The melt's height is fixed by an assumed volume for each oxide, which the added thickness mostly repeats.", "note": "This is one small glass. Its step scatters from glass to glass by 0.6 to 1.2 V, depending on the layer, so only the mean of many is a prediction. A state's shares are as the DFT code divides it among the atoms, and another division would give other shares.", "zero_of_the_shifts": "The blank only adds HfO₂ to HfO₂, which should shift nothing, yet its vacuum step lies 0.26 ± 0.05 V from that of the stack with no layer, for an unknown cause. So the zero of these shifts is unsure by about that much, and those from the blank were mostly more negative than the measured ones.", "threshold_shift_of_all_cells_V": {"mean": -0.468, "standard_error": 0.07, "cells": 128, "mean_from_the_stack_with_no_layer": -0.203}, "r2SCAN": {"vacuum_step_hafnia_less_silica_eV": -1.66, "slab_gap_eV": 4.039, "highest_filled_state_shares": {"O": 0.93, "Si": 0.02, "Hf": 0.04, "Y": 0.02}, "lowest_empty_state_shares": {"O": 0.39, "Si": 0.0, "Hf": 0.6, "Y": 0.01}, "threshold_shift_V": 0.71, "largest_force_left_eV_per_angstrom": 0.118, "dopants": {"Y": {"effective_coordination_number": 5.1, "oxygen_bond_angstrom": 2.242, "share_of_its_oxygens_on_Si": 0.41, "share_of_its_oxygens_on_Hf": 0.66}}, "Si_O_Si_bridges": 41, "oxygens_on_one_Si": 14, "O_O_bonds": 0}, "structure_from_the_learned_potentials": {"cell_angstrom": [10.5, 10.5, 29.0], "elements": "O O O O Si O O Si O O O Si O O Si O O Si O O O O O O O O O O Si O Si O Si O O Si O Si O O O O Si O Si O O Si O O Si Si Si O O Si O O O O O Si Si O Si Si O Si Si Si O O O O O O O O O O Hf Hf Hf Hf Hf O Hf O O Hf Hf O O O O O O O O Hf O O O Hf Hf O Hf O O Hf Hf O Hf O O Hf O O O O O O Hf O O Hf Hf Hf O O Hf Hf Hf O Hf O O O O O O O O O Y O O Y Y O O Y Y O O Y O O O Y Y O O O", "tags": "01000010101100001000110010110110011101110110101010101000111111100011011021212121222121112212122222112212122111122221211112211211211122221111122111111111111111111111", "positions_angstrom": [[1.927, 1.31, 7.66], [7.31, 6.203, 12.44], [3.949, 4.829, 5.889], [0.362, 1.265, 5.54], [1.901, 1.433, 6.028], [4.692, 8.739, 5.405], [7.72, 4.15, 14.277], [2.369, 4.428, 6.019], [1.248, 0.006, 9.664], [0.579, 6.617, 7.463], [1.346, 6.253, 17.594], [3.974, 5.694, 12.898], [9.398, 4.539, 7.24], [5.057, 4.369, 8.09], [8.849, 8.543, 6.085], [2.846, 0.21, 5.513], [2.406, 8.15, 10.465], [0.757, 1.27, 8.777], [10.086, 7.746, 5.364], [2.122, 8.178, 5.884], [8.383, 9.344, 12.474], [7.938, 9.44, 9.85], [7.41, 8.107, 5.452], [7.438, 3.297, 8.466], [5.336, 2.917, 10.205], [5.612, 6.641, 6.699], [4.901, 8.009, 9.638], [2.325, 5.246, 15.459], [5.364, 5.053, 6.659], [8.51, 4.346, 11.115], [4.08, 3.125, 11.224], [6.166, 9.104, 7.523], [8.04, 3.655, 6.988], [2.713, 3.645, 10.535], [0.445, 5.008, 9.612], [8.883, 8.209, 9.309], [9.86, 1.13, 7.972], [0.8, 9.198, 15.728], [3.981, 1.518, 11.731], [0.54, 2.493, 9.755], [2.357, 2.89, 5.466], [0.532, 3.658, 12.07], [7.992, 5.772, 13.873], [6.804, 4.389, 6.178], [1.076, 3.789, 10.529], [1.598, 4.3, 7.475], [4.179, 9.468, 11.81], [5.981, 8.136, 6.216], [8.866, 1.105, 11.195], [1.528, 5.65, 5.264], [4.932, 0.306, 11.121], [9.491, 1.085, 6.385], [6.126, 3.947, 9.224], [8.904, 10.156, 5.933], [3.611, 9.394, 7.711], [0.962, 7.053, 5.946], [4.434, 4.153, 12.419], [1.094, 9.647, 12.137], [8.354, 6.828, 9.956], [10.352, 8.402, 9.955], [6.364, 5.284, 10.083], [7.955, 10.306, 11.229], [3.939, 8.011, 10.94], [8.875, 8.168, 7.659], [4.966, 9.235, 8.602], [0.256, 5.11, 7.978], [4.515, 6.854, 11.861], [7.692, 5.699, 10.927], [3.306, 9.262, 6.112], [1.113, 9.185, 10.588], [4.963, 0.087, 9.526], [8.444, 2.309, 6.165], [2.542, 6.528, 23.673], [2.535, 9.984, 20.073], [2.537, 1.279, 23.676], [2.565, 5.585, 20.156], [6.039, 8.968, 23.732], [9.307, 5.461, 20.07], [4.286, 1.318, 21.722], [6.439, 0.349, 11.653], [9.54, 5.157, 22.202], [4.29, 2.572, 23.306], [0.791, 7.82, 23.304], [6.777, 7.922, 16.53], [7.788, 7.821, 23.304], [1.94, 8.32, 14.951], [0.885, 2.459, 19.813], [0.866, 1.078, 18.382], [7.789, 1.321, 21.721], [0.79, 2.57, 23.305], [0.729, 6.08, 19.482], [2.54, 8.969, 23.736], [4.589, 5.914, 14.369], [0.791, 4.042, 21.916], [0.786, 1.32, 21.72], [2.54, 3.72, 23.734], [9.538, 6.525, 23.674], [7.787, 6.571, 21.719], [5.729, 7.859, 19.817], [1.45, 4.278, 16.896], [6.038, 6.528, 23.674], [9.54, 3.716, 23.727], [5.282, 6.685, 16.978], [2.542, 10.407, 22.207], [8.575, 9.959, 14.293], [6.039, 1.279, 23.676], [6.039, 5.157, 22.203], [6.89, 9.547, 15.174], [5.565, 9.301, 17.484], [7.765, 1.122, 19.389], [4.551, 9.426, 19.247], [7.789, 9.294, 21.916], [6.04, 10.408, 22.206], [9.54, 8.965, 23.727], [6.04, 3.719, 23.731], [4.412, 2.834, 18.5], [4.287, 6.569, 21.717], [0.048, 3.666, 15.67], [6.335, 2.648, 19.34], [7.81, 1.11, 17.397], [7.695, 4.404, 17.39], [4.289, 4.042, 21.916], [4.289, 7.819, 23.304], [1.361, 9.305, 17.28], [1.1, 0.238, 15.194], [7.79, 2.572, 23.305], [2.425, 0.81, 16.788], [7.77, 4.234, 19.325], [4.29, 9.292, 21.917], [2.688, 2.715, 16.93], [0.758, 9.648, 19.259], [4.424, 6.272, 19.476], [9.541, 10.407, 22.204], [0.793, 9.293, 21.917], [2.54, 5.157, 22.204], [7.789, 4.044, 21.915], [6.242, 10.401, 20.051], [6.157, 5.241, 20.061], [4.106, 4.756, 18.074], [9.409, 10.316, 20.017], [10.398, 7.904, 19.469], [9.54, 1.275, 23.677], [0.788, 6.568, 21.719], [4.053, 0.74, 18.062], [3.111, 7.026, 16.428], [2.79, 2.689, 19.746], [0.594, 4.102, 18.756], [0.864, 5.058, 13.805], [5.764, 4.834, 15.891], [2.402, 5.876, 12.713], [9.773, 8.863, 15.466], [7.993, 7.929, 19.911], [8.573, 2.864, 16.06], [8.084, 7.706, 17.868], [8.621, 1.418, 14.327], [5.735, 0.616, 16.332], [9.55, 6.07, 13.816], [3.42, 7.819, 18.618], [3.738, 0.3, 15.338], [8.954, 2.798, 12.405], [2.616, 9.98, 13.55], [9.083, 2.656, 19.651], [5.455, 2.757, 16.611], [7.252, 6.54, 15.104]]}, "structure_after_r2SCAN": {"cell_angstrom": [10.5, 10.5, 29.0], "elements": "O O O O Si O O Si O O O Si O O Si O O Si O O O O O O O O O O Si O Si O Si O O Si O Si O O O O Si O Si O O Si O O Si Si Si O O Si O O O O O Si Si O Si Si O Si Si Si O O O O O O O O O O Hf Hf Hf Hf Hf O Hf O O Hf Hf O O O O O O O O Hf O O O Hf Hf O Hf O O Hf Hf O Hf O O Hf O O O O O O Hf O O Hf Hf Hf O O Hf Hf Hf O Hf O O O O O O O O O Y O O Y Y O O Y Y O O Y O O O Y Y O O O", "tags": "01000010101100001000110010110110011101110110101010101000111111100011011021212121222121112212122222112212122111122221211112211211211122221111122111111111111111111111", "positions_angstrom": [[1.927, 1.31, 7.66], [7.244, 6.272, 12.332], [3.949, 4.829, 5.889], [0.362, 1.265, 5.54], [1.901, 1.433, 6.028], [4.692, 8.739, 5.405], [7.906, 4.261, 14.086], [2.369, 4.428, 6.019], [1.265, 0.039, 9.69], [0.579, 6.617, 7.463], [1.604, 6.434, 17.346], [3.988, 5.716, 12.854], [9.398, 4.539, 7.24], [5.057, 4.369, 8.09], [8.849, 8.543, 6.085], [2.846, 0.21, 5.513], [2.347, 8.222, 10.592], [0.757, 1.27, 8.777], [10.086, 7.746, 5.364], [2.122, 8.178, 5.884], [8.415, 9.36, 12.312], [7.855, 9.462, 9.754], [7.41, 8.107, 5.452], [7.438, 3.297, 8.466], [5.375, 2.911, 10.2], [5.612, 6.641, 6.699], [4.833, 8.032, 9.65], [2.26, 5.53, 15.161], [5.364, 5.053, 6.659], [8.508, 4.414, 11.032], [4.128, 3.171, 11.211], [6.166, 9.104, 7.523], [8.04, 3.655, 6.988], [2.762, 3.649, 10.51], [0.483, 5.046, 9.606], [8.856, 8.248, 9.288], [9.86, 1.13, 7.972], [1.07, 9.393, 15.466], [4.003, 1.551, 11.723], [0.576, 2.536, 9.707], [2.357, 2.89, 5.466], [0.547, 3.66, 12.011], [8.042, 5.894, 13.708], [6.804, 4.389, 6.178], [1.128, 3.818, 10.491], [1.598, 4.3, 7.475], [4.221, 9.556, 11.755], [5.981, 8.136, 6.216], [8.909, 1.115, 11.02], [1.528, 5.65, 5.264], [4.987, 0.367, 11.056], [9.491, 1.085, 6.385], [6.134, 3.954, 9.205], [8.904, 10.156, 5.933], [3.611, 9.394, 7.711], [0.962, 7.053, 5.946], [4.54, 4.19, 12.394], [0.98, 9.796, 12.173], [8.342, 6.853, 9.887], [10.296, 8.484, 9.99], [6.334, 5.313, 10.03], [7.962, 10.348, 11.11], [3.904, 8.071, 10.974], [8.875, 8.168, 7.659], [4.966, 9.235, 8.602], [0.256, 5.11, 7.978], [4.518, 6.954, 11.913], [7.662, 5.749, 10.85], [3.306, 9.262, 6.112], [1.048, 9.256, 10.65], [5.0, 0.125, 9.473], [8.444, 2.309, 6.165], [2.786, 6.709, 23.372], [2.77, 10.182, 19.787], [2.782, 1.459, 23.375], [2.83, 5.734, 19.851], [6.283, 9.149, 23.43], [9.547, 5.635, 19.781], [4.53, 1.499, 21.42], [6.483, 0.451, 11.6], [9.784, 5.338, 21.9], [4.534, 2.752, 23.004], [1.035, 8.001, 23.002], [6.926, 8.06, 16.324], [8.032, 8.002, 23.002], [2.261, 8.622, 14.665], [1.098, 2.636, 19.535], [1.078, 1.252, 18.106], [8.033, 1.502, 21.42], [1.034, 2.751, 23.003], [0.99, 6.256, 19.208], [2.784, 9.149, 23.434], [4.572, 5.971, 14.344], [1.035, 4.223, 21.614], [1.03, 1.5, 21.418], [2.784, 3.9, 23.432], [9.782, 6.706, 23.372], [8.031, 6.751, 21.418], [5.967, 8.036, 19.489], [1.609, 4.453, 16.62], [6.282, 6.708, 23.372], [9.784, 3.897, 23.426], [5.449, 6.821, 16.925], [2.786, 10.588, 21.905], [8.841, 10.028, 14.065], [6.283, 1.459, 23.375], [6.283, 5.338, 21.901], [7.179, 9.628, 14.976], [5.615, 9.427, 17.111], [7.995, 1.272, 19.111], [4.742, 9.582, 18.957], [8.033, 9.474, 21.614], [6.284, 10.588, 21.905], [9.784, 9.146, 23.426], [6.284, 3.9, 23.429], [4.671, 2.929, 18.285], [4.531, 6.749, 21.415], [0.165, 3.808, 15.458], [6.578, 2.804, 19.121], [7.986, 1.218, 17.138], [7.877, 4.566, 17.17], [4.533, 4.222, 21.615], [4.533, 8.0, 23.002], [1.633, 9.477, 17.014], [1.25, 0.477, 14.992], [8.034, 2.752, 23.003], [2.631, 1.034, 16.538], [8.01, 4.394, 19.093], [4.534, 9.472, 21.616], [2.895, 2.931, 16.612], [1.001, 9.809, 18.971], [4.681, 6.442, 19.103], [9.785, 10.587, 21.903], [1.037, 9.474, 21.616], [2.784, 5.337, 21.902], [8.033, 4.224, 21.613], [6.476, 10.55, 19.738], [6.396, 5.419, 19.773], [4.379, 4.824, 17.768], [9.638, 10.472, 19.724], [10.639, 8.074, 19.182], [9.784, 1.455, 23.375], [1.033, 6.748, 21.418], [4.26, 0.909, 17.784], [3.295, 7.211, 16.111], [3.006, 2.833, 19.465], [0.822, 4.287, 18.494], [0.781, 5.229, 13.61], [5.891, 4.943, 15.845], [2.441, 5.751, 12.495], [10.068, 8.969, 15.233], [8.238, 8.131, 19.623], [8.705, 2.982, 15.852], [8.319, 7.98, 17.574], [8.724, 1.489, 14.137], [5.933, 0.736, 15.989], [9.547, 6.389, 13.585], [3.589, 8.003, 18.386], [3.919, 0.606, 15.03], [8.976, 2.81, 12.242], [2.709, 10.446, 13.287], [9.321, 2.81, 19.344], [5.722, 2.842, 16.399], [7.275, 6.603, 14.956]]}, "run_times": ["melt and quench of 2 cells with the learned potential PET-MAD, 64 runs (164 atoms): 2,638 to 8,267 s each on 4 vCPUs (AMD EPYC, Intel Xeon).", "r²SCAN relaxation, 128 runs (164 atoms): 107 to 719 s each on 16 vCPUs (AMD EPYC, Intel Xeon).", "HSE06 single point, 4 runs (164 atoms): 399 to 619 s each on 16 vCPUs (AMD EPYC, Intel Xeon)."]}